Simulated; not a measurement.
{"formula": "Bi2Si2O7", "space_group": "C2/m", "property": "pair of antisites", "of": {"defect": "Bi and Si on each other's sites", "charge": 0}, "method": {"name": "r²SCAN supercell, relaxed in a fixed cell", "program": "dft", "known_error": "It wasn't checked against measurement; in seven tests a larger cell changed it by up to 0.34 eV, and may change it by more where the two atoms aren't neighbours or leave their sites."}, "notes": ["Only the neutral defect was calculated, though in a crystal with a gap a charged one may cost less.", "The values leave out spin–orbit coupling.", "The remaining notes are on the crystal's structure and ground state.", "With spin–orbit coupling a gap in r²SCAN is usually too narrow, so it needn't be nearer the real one than the gap without."], "values": {"energy_to_exchange_two_nearby_atoms_eV": null}, "structure": {"cell": {"a": 7.093, "b": 9.271, "c": 4.714, "beta": 99.98}, "sites": [["Bi", "4g", 0, 0.3061, 0], ["Si", "4i", 0.2185, 0, 0.4286], ["O", "2c", 0, 0, 0.5], ["O", "4i", 0.3691, 0, 0.7356], ["O", "8j", 0.2504, 0.1456, 0.2511]], "relaxed_in": "r²SCAN", "starting_structure": "a calculated one, made by putting other elements into a structure from the Materials Project or the Crystallography Open Database and relaxing it with the learned potential PET-OMat"}, "ground_state": {"method": "r²SCAN", "program": "dft", "energy_above_hull_meV_per_atom": 53, "magnetic_order": "none"}, "notes_on_the_results": {"notes": ["Its energy isn't settled. It moves atoms over 5.2 Å away by up to 0.7 Å, so the whole supercell is changing its structure. The crystal itself has a lower form, into which the defect lets it relax. With both atoms back on their own sites, the supercell of 88 atoms relaxes to 6 meV per atom under the crystal, or 0.51 eV in all. There O has moved furthest, by 0.39 Å, and to within 0.1 Å the space group is C2/c. In a supercell of 88 atoms that repeats every 10.8 Å, the calculation gave 2.31 eV for the exchange of Bi–Si (3.67 Å). The swap is set against the supercell relaxed without it, which lies 0.51 eV under the undistorted crystal. A lone swap's energy in this crystal may be very different, so nothing here counts as a value. A learned potential (PET-OMat) gave DFT its first guess.", "The remaining notes are on the crystal's structure and ground state.", "Without spin–orbit coupling, a wide gap in r²SCAN of an oxide of Bi is typically within about 10% of the measured edge of absorption."]}, "run_times": {"this_property": ["The learned potential PET-OMat, relaxations of a supercell with an antisite pair (88 atoms, 3 defect positions): 3.3 min on 16 vCPUs (AMD EPYC).", "r²SCAN relaxation in a fixed cell, 3 runs (88 atoms, 4 k-points): from 2.4 min (10 steps) to 7.8 min (25 steps) on 16 vCPUs (AMD EPYC), summing to 13 min.", "r²SCAN single point, 6 runs (88 atoms): from 43 s (16 k-points) to 63 s (4 k-points, spin-polarised) on 16 vCPUs (AMD EPYC), summing to 5.4 min.", "r²SCAN single point, 2 runs (11 atoms): 5 s (32 k-points) and 10 s (128 k-points) on 4 vCPUs (AMD EPYC).", "Together these used 5.8 vCPU-hours.", "Its runs, timed or not, include those on the perfect crystal."]}}